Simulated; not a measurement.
{"formula": "YAgSnSe3", "space_group": "Cmcm", "property": "band gap", "method": {"name": "HSE06, without phonons or spin–orbit coupling, but for the values that name the coupling", "program": "dft", "known_error": "In our tests on 80 compounds of Cu or Ag, HSE06 missed the measured gap by 0.35 eV on average, and was usually too narrow."}, "notes": ["The change that spin–orbit coupling makes to the gap is from HSE06 made self-consistent with it.", "Coordinates of k are in the reciprocal axes of the conventional cell."], "values": {"band_gap_eV": 1.45, "gap_type": "indirect", "valence_top_at": "Γ", "conduction_bottom_at": "zone-boundary point k = (0.5, 0.5, 0)", "least_direct_gap_eV": 2.19, "least_direct_gap_at": "Γ", "band_gap_with_spin_orbit_eV": 1.41, "least_direct_gap_with_spin_orbit_eV": 2.1}, "structure": {"cell": {"a": 4.114, "b": 13.544, "c": 10.736}, "sites": [["Ag", "4c", 0, 0.4705, 0.25], ["Y", "4a", 0, 0, 0], ["Sn", "4c", 0, 0.7569, 0.25], ["Se", "4c", 0, 0.0962, 0.25], ["Se", "8f", 0, 0.3569, 0.0562]], "relaxed_in": "r²SCAN", "starting_structure": "a calculated one from the Open Quantum Materials Database"}, "ground_state": {"method": "r²SCAN", "program": "dft", "energy_above_hull_meV_per_atom": 91, "band_gap_eV": 1.13, "band_gap_with_spin_orbit_eV": 1.09, "magnetic_order": "none"}, "run_times": {"this_property": ["HSE06 single point with band energies, 2 runs (12 atoms): 11 s (12 k-points, bands at 1 k-point) and 41 s (81 k-points, bands at 4 k-points) on 16 vCPUs (AMD EPYC).", "HSE06+SOC single point with band energies (12 atoms, 12 k-points, bands at 1 k-point): 41 s on 32 vCPUs (AMD EPYC).", "Together these used 36 vCPU-minutes."]}}